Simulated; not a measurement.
{"formula": "Sr8Bi5Cl", "space_group": "I-4", "property": "refractive index and optical absorption", "method": {"name": "r²SCAN with spin–orbit coupling, by independent particles, with the shift that would give HSE06's gap without the coupling, and without excitons, local fields or phonons", "program": "dft", "known_error": "In our tests it missed 15 measured gaps of compounds of Tl, Pb or Bi by 0.4 eV on average, mostly too low, and eight refractive indices were 4% too high."}, "notes": ["Each transition is smeared by 0.1 eV, which limits how well an onset is placed.", "The remaining notes are on the crystal's structure and ground state.", "The ground state's two gaps alone don't show whether spin–orbit coupling has inverted the bands.", "Without spin–orbit coupling, the gap in r²SCAN+rVV10 of a compound of Pb, Bi or Po can be far wider than the real one, as it is in PbTe and Bi₂Te₃.", "With spin–orbit coupling a gap in r²SCAN+rVV10 is usually too narrow, unless the bands are inverted, so it needn't be nearer the real one than the gap without."], "structure": {"cell": {"a": 9.995, "c": 10.17}, "sites": [["Sr", "8g", 0.0674, 0.1803, 0.2976], ["Sr", "8g", 0.0776, 0.3161, 0.9292], ["Bi", "2a", 0, 0, 0], ["Bi", "8g", 0.1299, 0.2498, 0.6152], ["Cl", "2c", 0, 0.5, 0.25]], "relaxed_in": "r²SCAN+rVV10", "starting_structure": "a calculated one from the Alexandria database"}, "values": {"refractive_index_at_long_wavelengths": 3.2, "electronic_permittivity": 10.2, "refractive_index_at_589_nm": 3.54, "refractive_index_at_589_nm_by_polarisation": {"across c": 3.53, "along c": 3.57}, "birefringence_at_long_wavelengths": 0.09, "birefringence_at_589_nm": 0.04, "abbe_number": null, "onset_of_direct_absorption_at_1_per_μm_eV": 0.72, "onset_above_band_gap_eV": 0.24, "onset_of_direct_absorption_at_10_per_μm_eV": 1.65, "direct_absorption_at_589_nm_per_μm": 29, "efficiency_of_an_ideal_solar_cell_0.5_μm_thick_by_direct_absorption_percent": 12.0}, "ground_state": {"method": "r²SCAN+rVV10", "program": "dft", "energy_above_hull_meV_per_atom": 43, "magnetic_order": "none"}, "notes_on_the_results": {"notes": ["Every transition is moved up by 0.03 eV, which without the coupling would make the least direct gap 0.90 eV, as in HSE06. The coupling narrows r²SCAN's least direct gap by 0.41 eV, to 0.46 eV, which the shift makes 0.49 eV. It narrows r²SCAN's band gap by 0.41 eV, and the same change turns the 0.90 eV in HSE06 into 0.49 eV.", "The polarisations' onsets lie close together: their spread, from where one reaches 1 per μm to where all do, is 0.06 eV.", "Up to 7 eV, the mean ε₂, smoothed by 0.1 eV, has a peak of 11 at 2.9 eV.", "Light of 589 nm lies above the direct gap, so the index there is the real part of a complex one, which we haven't tested and which can change fast with the wavelength. The mean index doesn't rise from 656 nm to 486, where it is 3.83 and 3.19, so it has no Abbe number.", "Sunlight (AM1.5G) offers 66.8 mA/cm² above the band gap of 0.49 eV, of which a film 500 nm thick on a mirror, with no reflection at its front, absorbs 57.6. With only the radiative loss of a perfect absorber with that gap, a film's efficiency would be 12.0%.", "Without the coupling, by the same functional and shift, absorption would reach 1 per μm at 1.10 eV, which is 0.20 eV above its band gap of 0.90 eV; the spread between polarisations would be 0.10 eV; at 589 nm the absorption would be 21 per μm and the index 4.06; a film's efficiency would be 24.0%."]}, "run_times": {"this_property": ["r²SCAN single point, 2 runs (14 atoms): 11 s (3×3×3 k-mesh) and 40 s (72 k-points) on 4 vCPUs (Intel Xeon).", "r²SCAN single point with band energies (14 atoms, 4×4×4 k-mesh, bands at 41 k-points): 21 s on 16 vCPUs (Intel Xeon).", "r²SCAN single point with band energies (14 atoms, 4×4×4 k-mesh, bands at 3 k-points): 39 s on 4 vCPUs (Intel Xeon).", "HSE06 single point with band energies (14 atoms, 3×3×3 k-mesh, bands at 2 k-points): 27 s on 16 vCPUs (AMD EPYC).", "r²SCAN+SOC single point with band energies (14 atoms, 3×3×3 k-mesh, with a search for the band edges over many further k-points): 10 s on 16 vCPUs (AMD EPYC).", "r²SCAN+SOC ground state and band symmetries (14 atoms, 4×4×4 k-mesh): 70 s on 16 vCPUs (AMD EPYC).", "r²SCAN+SOC single point with independent-particle optics (14 atoms, 108 k-points, 864-point k-mesh for the optics, 414 bands): 8.0 min on 16 vCPUs (AMD EPYC).", "r²SCAN single point with independent-particle optics (14 atoms, 108 k-points, 864-point k-mesh for the optics, 207 bands): 63 s on 16 vCPUs (AMD EPYC).", "r²SCAN single point with independent-particle optics (14 atoms, 4×4×4 k-mesh, 207 bands, k·p interpolation between the k-points): 1.8 min on 4 vCPUs (Intel Xeon).", "Together these used 3.2 vCPU-hours."]}}